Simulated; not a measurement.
{"title": "Be dissolved in RuTi", "series": ["Be in intermetallic compounds, on a host atom's site", "Guests in RuTi, on the Ru site", "Guests in RuTi, on the Ti site"], "method": "Plane-wave PAW DFT in our DFT code, in a neutral periodic cell of the ideal crystal, of fixed size, at 0 K, with no zero-point energy or spin–orbit coupling. The learned potential PET-OMat-S 1.0 proposed starting structures, and gives none of the values. r²SCAN relaxed them with quicker settings: a 2×2×2 k-mesh, a smearing of 0.2 eV, coarser grids, larger cores for a host's late metals, and plane waves that fade out around 390 eV. r²SCAN's energies are single points at those structures, on a 5×5×5 mesh (interpolated from a coarser one) with that cutoff at 450 eV and a search for lower electronic and magnetic states, and are extrapolated from a smearing of 0.1 eV to none. PBEsol, RPBE and optB86b-vdW gave single points on the coarse mesh, with spin only where r²SCAN has moments and with those structures stretched to each one's own lattice, and take r²SCAN's correction for the mesh.", "definitions": "A solution energy is that of putting one guest atom in the crystal, and is positive where that costs energy. The guest comes from hexagonal close-packed Be. A removed host atom goes to a reservoir at either of two limits. Each is where the host meets that pure element (hexagonal close-packed Ru; hexagonal close-packed Ti) or, if that comes first, where the other element's vacancies cost nothing. Each method has its own limits, which are named as in r²SCAN. These are outer bounds, which ignore antisites, the host's other compounds and any that the guest would form. A relaxation volume is by how much the defect would swell a free crystal, from the cell's pressure. The strain energy is roughly what that swelling would take off the solution energy, and hasn't been taken off. A route's highest saddle includes the making of any vacancy, and so is its activation energy in equilibrium, along its easiest direction. Routes and sites that aren't listed aren't compared, and may be lower.", "known_errors": "These solution energies haven't been checked against measurements. In compounds, activation energies were on average 51% off the measured ones, and 9 of 10 were too high. That misses our mark for the values. In tests, a final mesh 1.6 times as dense moved 9 solution energies by 0.03 eV on average (0.9% of their size, and 0.06 eV at most). Cells of twice the size moved 15 solution energies by 0.05 eV on average (1.4% of their size, and 0.19 eV at most). VASP in our DFT code's place moved 9 solution energies by 0.01 eV on average (0.3% of their size, and 0.03 eV at most).", "doubts": ["Some of these results are doubtful; see the notes after them."], "host": {"name": "RuTi", "structure": "CsCl type", "space_group": "Pm-3m (221)", "r²SCAN lattice constants, Å": [3.066, 3.066, 3.066], "r²SCAN bulk modulus, GPa": 229, "supercell": "108 sites, at least 13.01 Å from their images", "formation energy, eV per atom": {"r²SCAN": -0.85, "PBEsol": -0.75, "RPBE": -0.74, "optB86b-vdW": -0.76}, "r²SCAN mean Bader charges, e": {"Ru": -1.45, "Ti": 1.45}, "r²SCAN chemical potentials, in eV from the pure elements'": {"Ru-rich": {"Ru": 0.0, "Ti": -1.7}, "Ti-rich": {"Ru": -1.7, "Ti": 0.0}}}, "sites": {"on the Ru site": {"solution energy, eV": {"against pure Ru": {"r²SCAN": 1.58, "PBEsol": 1.44, "RPBE": 1.4, "optB86b-vdW": 1.48}, "Ru-rich": {"r²SCAN": 1.58, "PBEsol": 1.44, "RPBE": 1.4, "optB86b-vdW": 1.48}, "Ti-rich": {"r²SCAN": -0.12, "PBEsol": -0.07, "RPBE": -0.08, "optB86b-vdW": -0.04}}, "agreement": "r²SCAN, PBEsol, RPBE and optB86b-vdW put its value against pure Ru from 1.40 to 1.58 eV, a spread of 11% of r²SCAN's value.", "in r²SCAN": {"guest's nearest atoms' distances, Å": {"Ti": [2.64, 2.64, 2.64, 2.64, 2.64, 2.64, 2.64, 2.64], "Ru": [3.03, 3.03, 3.04, 3.04, 3.04, 3.04]}, "guest's Bader charge, e": 0.12, "guest's Bader volume, Å³": 9.4, "guest's moment, μB": 0.0, "relaxation volume, Å³": -2.0, "those distances in the perfect crystal, Å": {"Ti": [2.66, 2.66, 2.66, 2.66, 2.66, 2.66, 2.66, 2.66], "Ru": [3.07, 3.07, 3.07, 3.07, 3.07, 3.07]}, "guest's distance from the site, Å": 0.0, "largest move of a host atom, Å": 0.03, "strain energy of the fixed cell, eV": 0.0, "atoms around the guest (x y z from it, Å)": "Ti -1.53 -1.52 1.52; Ti 1.53 -1.52 1.52; Ti -1.53 -1.52 -1.53; Ti 1.53 -1.52 -1.53; Ti -1.53 1.53 1.52; Ti 1.53 1.53 1.52; Ti -1.53 1.53 -1.53; Ti 1.53 1.53 -1.53; Ru 0.00 0.00 3.03; Ru 0.00 -3.03 0.00; Ru 0.00 0.00 -3.04; Ru -3.04 0.00 0.00; Ru 3.04 0.00 0.00; Ru 0.00 3.04 0.00"}}, "on the Ti site": {"solution energy, eV": {"against pure Ti": {"r²SCAN": 1.06, "PBEsol": 0.89, "RPBE": 0.88, "optB86b-vdW": 0.85}, "Ru-rich": {"r²SCAN": -0.64, "PBEsol": -0.62, "RPBE": -0.6, "optB86b-vdW": -0.67}, "Ti-rich": {"r²SCAN": 1.06, "PBEsol": 0.89, "RPBE": 0.88, "optB86b-vdW": 0.85}}, "agreement": "r²SCAN, PBEsol, RPBE and optB86b-vdW put its value against pure Ti from 0.85 to 1.06 eV, a spread of 20% of r²SCAN's value.", "in r²SCAN": {"guest's nearest atoms' distances, Å": {"Ru": [2.65, 2.65, 2.65, 2.65, 2.65, 2.65, 2.65, 2.65], "Ti": [2.98, 2.98, 2.98, 2.98, 2.99, 2.99]}, "guest's Bader charge, e": 1.3, "guest's Bader volume, Å³": 3.8, "guest's moment, μB": 0.0, "relaxation volume, Å³": -6.2, "those distances in the perfect crystal, Å": {"Ru": [2.66, 2.66, 2.66, 2.66, 2.66, 2.66, 2.66, 2.66], "Ti": [3.07, 3.07, 3.07, 3.07, 3.07, 3.07]}, "guest's distance from the site, Å": 0.0, "largest move of a host atom, Å": 0.08, "strain energy of the fixed cell, eV": 0.02, "atoms around the guest (x y z from it, Å)": "Ru -1.53 -1.53 -1.53; Ru -1.53 -1.53 1.53; Ru 1.53 -1.53 1.53; Ru 1.53 -1.53 -1.53; Ru -1.53 1.53 1.53; Ru -1.53 1.53 -1.53; Ru 1.53 1.53 -1.53; Ru 1.53 1.53 1.53; Ti 0.00 -2.98 0.00; Ti -2.98 0.00 0.00; Ti 2.98 0.00 0.00; Ti 0.00 2.98 0.00; Ti 0.00 0.00 2.99; Ti 0.00 0.00 -2.99"}}}, "compared": {"Ru-rich": {"lowest of these sites": {"r²SCAN": "Ti site", "PBEsol": "Ti site", "RPBE": "Ti site", "optB86b-vdW": "Ti site"}, "each route's highest saddle over the guest on its lowest site, eV": {"by Ru vacancies": {"r²SCAN": 9.25, "PBEsol": 8.69, "RPBE": 8.23, "optB86b-vdW": 8.59}, "by Ti vacancies": {"r²SCAN": 5.18, "PBEsol": 5.29, "RPBE": 4.73, "optB86b-vdW": 4.97}}, "lowest of these routes": {"r²SCAN": "by Ti vacancies", "PBEsol": "by Ti vacancies", "RPBE": "by Ti vacancies", "optB86b-vdW": "by Ti vacancies"}}, "Ti-rich": {"lowest of these sites": {"r²SCAN": "Ru site", "PBEsol": "Ru site", "RPBE": "Ru site", "optB86b-vdW": "Ru site"}, "each route's highest saddle over the guest on its lowest site, eV": {"by Ru vacancies": {"r²SCAN": 5.34, "PBEsol": 5.11, "RPBE": 4.75, "optB86b-vdW": 4.9}, "by Ti vacancies": {"r²SCAN": 8.05, "PBEsol": 7.76, "RPBE": 7.18, "optB86b-vdW": 7.39}}, "lowest of these routes": {"r²SCAN": "by Ru vacancies", "PBEsol": "by Ru vacancies", "RPBE": "by Ru vacancies", "optB86b-vdW": "by Ru vacancies"}}}, "notes_on_the_results": {"doubts": ["In r²SCAN the guest and a vacancy on the Ti sites still repel by 0.28 eV when 5.31 Å apart. If that comes from the cell's size, that site's solution, binding and activation energies are off by up to as much.", "The route by Ru vacancies has doubts, which its own record lists.", "The route by Ti vacancies has doubts, which its own record lists."]}, "run_times": ["r²SCAN relaxation of the perfect supercell, in our DFT code (108 atoms): 68 s on 16 vCPUs (AMD EPYC).", "r²SCAN single points at the full cutoff, on the fine mesh with a search for lower electronic states, and on the coarse mesh, in our DFT code (108 atoms): 961 s on 16 vCPUs (AMD EPYC).", "single points in PBEsol, RPBE, optB86b-vdW, in our DFT code (108 atoms): 217 s on 8 vCPUs (AMD EPYC).", "relaxations of a reference crystal or molecule in each functional, in our DFT code, 8 runs (2 atoms): 6 to 18 s each on 8 vCPUs (AMD EPYC, Intel Xeon).", "a search for single sites' forms with the learned potential PET-OMat-S 1.0, which only proposes structures, 2 runs (108 atoms): 41 to 45 s each on 4 vCPUs (AMD EPYC).", "r²SCAN relaxations of one site, in our DFT code, 2 runs (108 atoms): 92 to 94 s each on 8 vCPUs (AMD EPYC 9755).", "r²SCAN single points at the full cutoff, on the fine mesh with a search for lower electronic states, and on the coarse mesh, in our DFT code, 2 runs (108 atoms): 44 to 47 s each on one H100.", "single points in PBEsol, RPBE, optB86b-vdW, in our DFT code, 2 runs (108 atoms): 12 s each on one H100."]}